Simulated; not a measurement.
{"title": "I* + H* → HI(g), at the two atoms of one dimer (Ge–I and Ge–H) on otherwise Cl-covered Si(001)-2×1", "sort": "recombinative desorption", "process": "epitaxy on Si from the vapour, or its doping, pretreatment or contamination", "equation": "I* + H* → HI(g)", "surface": "Cl-covered Si(001)-2×1: rows of dimers, eight to a cell. Each dangling bond bears Cl, except at the reacting site. The site is the two atoms of one dimer (Ge and Ge), of which the first bears I and the second H. In the equation, * marks a group on the surface.", "series": [{"series": "recombinative desorption, as the reaction changes (crystal: Si; face: (001)-2×1; cover of the other sites: Cl; site: the two atoms of one dimer; site's atoms: Ge and Ge)", "what_changes": "the reaction", "here": "I* + H* → HI(g), at the two atoms of one dimer (Ge–I and Ge–H)"}, {"series": "recombinative desorption, as the cover of the other sites changes (reaction: I* + H* → HI(g); crystal: Si; face: (001)-2×1; at the two atoms of one dimer (Ge–I and Ge–H))", "what_changes": "the cover of the other sites", "here": "Cl"}, {"series": "recombinative desorption, as the site's atoms change (reaction: I* + H* → HI(g); crystal: Si; face: (001)-2×1; cover of the other sites: Cl; site: the two atoms of one dimer)", "what_changes": "the site's atoms", "here": "at the two atoms of one dimer (Ge–I and Ge–H)"}], "method": {"slab": "The slab has 7 atomic layers, and was built at the bulk's r²SCAN+rVV10 lattice constants. Its lowest two layers are held, as is the underside's ending of H. The top's reconstruction and cover were chosen, and weren't tested against others. For this record DFT relaxed all but the 64 held atoms of the slab's 160 (Ge₂Si₁₁₀H₃₃ICl₁₄), in a periodic cell of 15.37 by 15.37 Å at 90° (2.36 nm²) that is 27.5 Å high. Any DFT that went into making the slab beforehand, as for its lattice constants, was done in our DFT code, another plane-wave PAW code.", "dft": "Plane-wave PAW DFT in VASP 6.6.1, with a cutoff of 500 eV, the single k-point (0.25, 0.25), Gaussian smearing of 0.02 eV and a dipole correction. Each gas is one molecule in a box, at the same cutoff. The PAW datasets are VASP's Cl_h, Ge_d, H_GW, I and Si, whose projectors are applied in real space on slabs. Structures were converged on r²SCAN+rVV10's own forces, to 0.03 eV/Å unless a doubt says otherwise, by our optimiser, in which a learned potential only chooses the next point. Each energy is then a single point from a fresh start, with its total moment held at a whole number. Where a closed shell on a slab had orbitals that polarise easily, or a narrow gap, a start with opposed moments was tried too, and a triplet if that won, if the gap was narrow or, in r²SCAN+rVV10, if one atom had filled and empty levels close together. A molecule with a small gap was tried at other total moments. Other methods began from r²SCAN+rVV10's moments, and on a slab kept an open shell's total. The lowest state is given, and that search can miss a lower one. The values in HSE06-D3(BJ), rev-vdW-DF2 and RPBE are such single points on r²SCAN+rVV10's structures, and not those methods' own minima or saddles. RPBE has no dispersion term, so can put a state that dispersion binds, as it does a large adsorbed molecule, far too high. Short launches in RPBE start each run, seed its spins, and print the charges of r²SCAN+rVV10's orbitals, which they then hold still. Their energies and forces, of which VASP can warn, aren't used.", "search": "Paths were searched with the potential PET-MAD (PET-MAD-S 1.6, learned from r²SCAN without spin), with D3(BJ) added. From 3 choices of reacting atoms it relaxed 189 poses with the bonds half made, tried to climb from 3 of them to saddles, and drove the bonds from 20 other starts, and found 21 paths, repeats included. 3 of the lowest paths were then tried in DFT. The record gives one that runs downhill from the gas if there is one, and otherwise the lowest, preferring those without side reactions. Each saddle has a negative curvature in DFT, and was followed down on both sides. A lower path, or another reaction altogether, may exist.", "clusters": "A value “on a cluster” is the slab's in HSE06-D3(BJ), plus the named method's less HSE06-D3(BJ)'s on H13Ge2ISi7, which is cut from each structure around the reacting atoms, with H on its 12 cut bonds. A gas is its own cluster. Those runs are PySCF's, all-electron and scalar-relativistic (X2C), with density fitting and no counterpoise correction. The functionals are in x2c-TZVPPall with added diffuse functions, and the VV10 and rVV10 terms are evaluated on densities that were converged without them. Whatever the cluster leaves out, such as most of a molecule's binding by dispersion, stays the hybrid's. As a test of the cut, the change from r²SCAN+rVV10 to HSE06-D3(BJ) in the barrier differs by 0.01 eV between cluster and slab, or 0% of that value. In six other cases, ωB97M-V's values on a cluster lay a mean 0.07 eV (6%) from its values on the whole slab in our DFT code, mostly binding more, and 0.19 eV (25%) for one adsorption.", "zero_point_terms": "They are harmonic, from the vibrations of 8 atoms at and around the reacting bonds, with all the others held. Each is for r²SCAN+rVV10's own states, and needn't suit a method whose value is between others. DFT's are from central differences of 0.03 Å, which soften the turning of an X–H, so that a free H₂'s or HF's reads up to about 200i cm⁻¹. "}, "known_errors": ["This sort of step missed our check against measurements. Against 6 measured barriers to the desorption of H₂ from Si, Ge and diamond, and of HCl and HBr from Ge, with zero-point terms added and the lowest of our mechanisms for each, r²SCAN+rVV10 was off by 0.33 eV on average (15% of their mean size), and too high in 4. On the same structures the error was 0.34 eV (15%) in HSE06-D3(BJ), 0.43 eV (19%) in rev-vdW-DF2, 0.49 eV (21%) in RPBE. Of 8 differences over 0.3 eV between those cases, r²SCAN+rVV10 had the right sign in 8, and was off by 0.63 eV (39%) on average. Most of the references rest on desorption peaks with an assumed prefactor, and are uncertain by about 15%. The largest misses, on diamond, are each for one mechanism. These checks, and any counts of repeated searches, are from calculations in our DFT code, another code. On our DFT code's structures for 81 cases, VASP's barriers and energies differed from that code's by a mean 0.016 eV in r²SCAN+rVV10 (1.4% of their mean size), by 0.009 eV or less in HSE06-D3(BJ) and RPBE (under 1%), and by 0.031 eV in rev-vdW-DF2 (3%). In the 38 quickest of 64 cases that were repeated whole, r²SCAN+rVV10's values differed by a median 0.013 eV (1%). But three of those searches ended with another path or site, and had values up to fourfold, or 1.5 eV, apart.", "In 94 random steps of this kind, a second search with two to four times the tries found a path more than 0.1 eV lower, or one with no barrier, in 6, where barriers averaged 1.0 eV. Six slower ones hadn't ended, and neither search can find a mechanism that wasn't among its routes.", "In our DFT code, a finer k-mesh moved barriers and reaction energies by under 0.01 eV on average (under 1%), and by 0.17 eV at most.", "Energies are electronic ones, extrapolated to no smearing, with no zero-point, thermal or entropy terms and no spin–orbit coupling. They hold for this slab and coverage, and the slab's size wasn't varied for this case."], "reacting_bonds": {"site_and_mechanism": "the two groups join and leave", "bonds_to_form": ["I159–H160"], "bonds_to_break": ["Ge12–H160"], "pairs_that_the_search_drew_together": ["Ge12–I159"], "bonds_free_to_break_or_stay": ["Ge11–I159"]}, "outcome": "One saddle was found on the path. The path's largest rise is from the surface before the step to the products apart.", "values": [{"quantity": "barrier", "definition": "The energy of the saddle less that of the surface before the step.", "eV": {"r²SCAN+rVV10": 1.72, "HSE06-D3(BJ)": 1.71, "rev-vdW-DF2": 1.44, "RPBE": 1.45, "ωB97M-V on a cluster": 1.84}, "agreement": "The slab's 3 methods with dispersion span 0.28 eV, or 16% of r²SCAN+rVV10's value.", "zero_point_term_to_add_eV": {"r²SCAN+rVV10": -0.07}}, {"quantity": "reverse barrier", "definition": "The energy of the saddle less that of the path's end.", "eV": {"r²SCAN+rVV10": 0.1, "HSE06-D3(BJ)": 0.11, "rev-vdW-DF2": 0.13, "RPBE": 0.09, "ωB97M-V on a cluster": 0.21}, "agreement": "The slab's 3 methods with dispersion span 0.03 eV.", "zero_point_term_to_add_eV": {"r²SCAN+rVV10": -0.02}}, {"quantity": "largest rise", "definition": "Each method's own largest rise from one state to a later one, between the reactants and the products, among the states that it calculated. In r²SCAN+rVV10 it's from the surface before the step to the products apart.", "eV": {"r²SCAN+rVV10": 2.38, "HSE06-D3(BJ)": 2.49, "rev-vdW-DF2": 2.1, "RPBE": 1.51, "ωB97M-V on a cluster": 2.47}, "agreement": "The slab's 3 methods with dispersion span 0.39 eV, or 16% of r²SCAN+rVV10's value.", "zero_point_term_to_add_eV": {"r²SCAN+rVV10": -0.09}}, {"quantity": "reaction energy", "definition": "The energy of the products apart less that of the surface before the step. It's negative where the step releases energy. The surface after is the lowest of 3 relaxed forms.", "eV": {"r²SCAN+rVV10": 2.38, "HSE06-D3(BJ)": 2.49, "rev-vdW-DF2": 2.1, "RPBE": 1.51, "ωB97M-V on a cluster": 2.47}, "agreement": "The slab's 3 methods with dispersion agree on the sign, and span 0.39 eV, or 16% of r²SCAN+rVV10's value. RPBE, without dispersion, has the same sign as r²SCAN+rVV10.", "zero_point_term_to_add_eV": {"r²SCAN+rVV10": -0.09}}, {"quantity": "reaction energy before anything leaves", "definition": "The energy of the path's end less that of the surface before the step.", "eV": {"r²SCAN+rVV10": 1.62, "HSE06-D3(BJ)": 1.59, "rev-vdW-DF2": 1.3, "RPBE": 1.36, "ωB97M-V on a cluster": 1.64}, "agreement": "The slab's 3 methods with dispersion agree on the sign, and span 0.32 eV, or 20% of r²SCAN+rVV10's value. RPBE, without dispersion, has the same sign as r²SCAN+rVV10.", "zero_point_term_to_add_eV": {"r²SCAN+rVV10": -0.05}}, {"quantity": "desorption energy of what leaves", "definition": "The energy of the products apart less that of the path's end. It includes the surface's relaxation afterwards, and no barrier to it was searched for.", "eV": {"r²SCAN+rVV10": 0.76, "HSE06-D3(BJ)": 0.89, "rev-vdW-DF2": 0.79, "RPBE": 0.15, "ωB97M-V on a cluster": 0.83}, "agreement": "The slab's 3 methods with dispersion agree on the sign, and span 0.13 eV, or 17% of r²SCAN+rVV10's value. RPBE, without dispersion, has the same sign as r²SCAN+rVV10.", "zero_point_term_to_add_eV": {"r²SCAN+rVV10": -0.04}}], "rate_constants": {"about": "log₁₀ of rates in s⁻¹ over one saddle at one site, by harmonic transition-state theory. Each takes its method's energies, and r²SCAN+rVV10's quantum vibrations of the atoms that the zero-point terms cover, with those under 50 cm⁻¹ raised to that. The spread is that of the methods with dispersion. It isn't the whole error, since tunnelling, other paths, anharmonic motion and the other atoms' entropy are left out. None is given where a barrier is too low for the theory, or from a molecule that the method binds by under 3kT. They haven't been checked against measurements, and aren't rates of growth or etching.", "tables": [{"of": "From the surface before the step over the saddle. The products lie above this saddle, so the whole step can be far slower.", "rates": [{"celsius": 400, "log10_per_second": {"r²SCAN+rVV10": 0.8, "HSE06-D3(BJ)": 0.9, "rev-vdW-DF2": 2.9, "RPBE": 2.8, "ωB97M-V on a cluster": -0.2}, "spread_in_decades": 3.1}, {"celsius": 600, "log10_per_second": {"r²SCAN+rVV10": 3.7, "HSE06-D3(BJ)": 3.7, "rev-vdW-DF2": 5.3, "RPBE": 5.2, "ωB97M-V on a cluster": 2.9}, "spread_in_decades": 2.4}, {"celsius": 800, "log10_per_second": {"r²SCAN+rVV10": 5.5, "HSE06-D3(BJ)": 5.6, "rev-vdW-DF2": 6.8, "RPBE": 6.8, "ωB97M-V on a cluster": 4.9}, "spread_in_decades": 1.9}, {"celsius": 1000, "log10_per_second": {"r²SCAN+rVV10": 6.8, "HSE06-D3(BJ)": 6.8, "rev-vdW-DF2": 7.9, "RPBE": 7.8, "ωB97M-V on a cluster": 6.3}, "spread_in_decades": 1.6}]}, {"of": "Backwards from the path's end over the saddle. The molecule can desorb instead, so this doesn't rank gases by how readily they react.", "rates": [{"celsius": 400, "log10_per_second": {"r²SCAN+rVV10": 11.8, "HSE06-D3(BJ)": 11.7, "rev-vdW-DF2": 11.5, "RPBE": null, "ωB97M-V on a cluster": 11.0}, "spread_in_decades": 0.8}, {"celsius": 600, "log10_per_second": {"r²SCAN+rVV10": 11.9, "HSE06-D3(BJ)": 11.9, "rev-vdW-DF2": 11.7, "RPBE": null, "ωB97M-V on a cluster": 11.3}, "spread_in_decades": 0.6}, {"celsius": 800, "log10_per_second": {"r²SCAN+rVV10": 12.0, "HSE06-D3(BJ)": 12.0, "rev-vdW-DF2": 11.9, "RPBE": null, "ωB97M-V on a cluster": 11.5}, "spread_in_decades": 0.5}, {"celsius": 1000, "log10_per_second": {"r²SCAN+rVV10": 12.1, "HSE06-D3(BJ)": 12.0, "rev-vdW-DF2": 12.0, "RPBE": null, "ωB97M-V on a cluster": 11.7}, "spread_in_decades": 0.4}]}]}, "notes": ["Where two minima follow each other on the path, the saddle between them wasn't located. They can differ in conformation or in bonding.", "HSE06-D3(BJ)'s exact exchange is on VASP's coarser grid (PRECFOCK = Fast). "], "states": {"about": "All of these are r²SCAN+rVV10's, unless a key names another method. An atom's number is its place in the cell, and a bonded neighbour is any atom within about 1.3 times the sum of the covalent radii, which at a saddle can be a mere contact. Energies count from the surface before the step, with any arriving gas far away. An imaginary wavenumber is from DFT's curvature along a direction that the optimiser's model gave, so its size is roughly a lower limit. Stiff vibrations are the harmonic ones above 1300 cm⁻¹, of the atoms around the reacting bonds alone. A slab's gap and edges are those of the whole thin slab at its k-points, surface states and underside included, so they aren't the material's own. Those points omit Γ, so they can overstate even the slab's gap, and serve only to compare states. Where a molecule has no bound empty level, its LUMO is a state of its box. The dipole is the whole cell's, and is positive where its positive end is on top. Bader's charges are left out where their basins were doubtful, and on a slab with covalent bonds between like atoms, where their signs can mislead. Hirshfeld's are on another scale, and are usually several times smaller. ", "in_order": [{"state": "the surface before the step", "is": "a minimum", "energy_eV": 0.0, "lengths_Å": {"I159–H160": 3.98, "Ge12–H160": 1.53, "Ge12–I159": 4.09, "Ge11–I159": 2.53}, "stiff_vibrations_per_cm": [2106], "bonded_neighbours_Å": {"Ge11": "Si23 2.40, Si27 2.40, Ge12 2.50, I159 2.53", "Ge12": "H160 1.53, Si28 2.39, Si24 2.39, Ge11 2.50", "I159": "Ge11 2.53", "H160": "Ge12 1.53"}, "hirshfeld_charges_e": {"Ge11": 0.06, "Ge12": 0.06, "I159": -0.06, "H160": -0.04}, "gap_eV": {"r²SCAN+rVV10": 1.85, "HSE06-D3(BJ)": 2.29}, "band_edges_from_the_vacuum_eV": {"r²SCAN+rVV10": {"highest_filled": -6.31, "lowest_empty": -4.46}, "HSE06-D3(BJ)": {"highest_filled": -6.64, "lowest_empty": -4.35}}, "dipole_e_Å": -1.1}, {"state": "the path's start", "is": "a minimum", "energy_eV": 0.0, "lengths_Å": {"I159–H160": 3.96, "Ge12–H160": 1.53, "Ge12–I159": 4.08, "Ge11–I159": 2.53}}, {"state": "the saddle", "is": "a saddle", "energy_eV": 1.72, "lengths_Å": {"I159–H160": 1.67, "Ge12–H160": 2.6, "Ge12–I159": 3.85, "Ge11–I159": 2.82}, "angles_deg": {"Ge12–H160–I159": 127, "Ge11–I159–H160": 74}, "stiff_vibrations_per_cm": [1812], "bonded_neighbours_Å": {"Ge11": "Si23 2.39, Si27 2.39, Ge12 2.54, I159 2.82", "Ge12": "Si24 2.47, Si28 2.47, Ge11 2.54", "I159": "H160 1.67, Ge11 2.82", "H160": "I159 1.67"}, "hirshfeld_charges_e": {"Ge11": 0.06, "Ge12": -0.05, "I159": 0.2, "H160": 0.04}, "gap_eV": {"r²SCAN+rVV10": 1.64, "HSE06-D3(BJ)": 2.04}, "dipole_e_Å": -0.77}, {"state": "intermediate 1", "is": "a minimum", "energy_eV": 1.68, "lengths_Å": {"I159–H160": 1.63, "Ge12–H160": 3.35, "Ge12–I159": 4.19, "Ge11–I159": 2.89}}, {"state": "the path's end", "is": "a minimum", "energy_eV": 1.62, "lengths_Å": {"I159–H160": 1.65, "Ge12–H160": 4.43, "Ge12–I159": 4.17, "Ge11–I159": 2.83}, "stiff_vibrations_per_cm": [1941], "bonded_neighbours_Å": {"Ge11": "Si23 2.40, Si27 2.41, Ge12 2.54, I159 2.83", "Ge12": "Si24 2.47, Si28 2.47, Ge11 2.54", "I159": "H160 1.65, Ge11 2.83", "H160": "I159 1.65"}, "hirshfeld_charges_e": {"Ge11": 0.06, "Ge12": -0.04, "I159": 0.2, "H160": 0.03}, "gap_eV": {"r²SCAN+rVV10": 1.64, "HSE06-D3(BJ)": 2.04}, "dipole_e_Å": -0.76}, {"state": "the surface after the step", "is": "a minimum", "bonded_neighbours_Å": {"Ge11": "Si27 2.47, Si23 2.47, Ge12 2.48", "Ge12": "Si28 2.38, Si24 2.38, Ge11 2.48"}, "hirshfeld_charges_e": {"Ge11": -0.02, "Ge12": 0.13}, "gap_eV": {"r²SCAN+rVV10": 1.22, "HSE06-D3(BJ)": 1.65}, "band_edges_from_the_vacuum_eV": {"r²SCAN+rVV10": {"highest_filled": -6.19, "lowest_empty": -4.97}, "HSE06-D3(BJ)": {"highest_filled": -6.44, "lowest_empty": -4.8}}, "dipole_e_Å": -1.08}, {"state": "the leaving gas", "is": "a molecule of HI", "lengths_Å": {"I159–H160": 1.61}, "stiff_vibrations_per_cm": [2345], "bonded_neighbours_Å": {"I159": "H160 1.61", "H160": "I159 1.61"}, "hirshfeld_charges_e": {"I159": -0.04, "H160": 0.04}, "homo_lumo_gap_eV": {"r²SCAN+rVV10": 5.61, "HSE06-D3(BJ)": 6.19}}]}, "structures": {"about": "Positions in Å of the reacting groups and the atoms that hold them, with the vacuum along +z. The slab is periodic in its plane, so two bonded atoms may be printed a cell apart. The minima and saddles are r²SCAN+rVV10's.", "the path's start": "Ge11 8.41 7.69 15.03; Ge12 10.90 7.69 15.04; Si23 7.78 5.73 13.78; Si24 11.44 5.75 13.76; Si27 7.78 9.64 13.78; Si28 11.44 9.63 13.76; I159 7.60 7.68 17.43; H160 11.44 7.69 16.47", "the saddle": "Ge11 8.57 7.69 14.79; Ge12 11.04 7.69 15.41; Si23 7.76 5.71 13.73; Si24 11.44 5.85 13.82; Si27 7.76 9.67 13.73; Si28 11.44 9.53 13.82; I159 7.81 7.69 17.51; H160 9.48 7.69 17.49", "the path's end": "Ge11 8.67 7.68 14.84; Ge12 11.14 7.68 15.45; Si23 7.79 5.74 13.73; Si24 11.44 5.86 13.80; Si27 7.78 9.63 13.74; Si28 11.44 9.51 13.81; I159 7.45 7.70 17.39; H160 7.51 9.35 17.35"}, "run_times": ["relaxations with the learned potential PET-MAD and D3(BJ) (160 atoms): 41 s on 8 vCPUs (Intel Xeon).", "search for the step's paths with the learned potential PET-MAD and D3(BJ) (160 atoms): 2,596 s on 16 vCPUs (AMD EPYC).", "single points of a molecule or a capped cluster in HSE06-D3(BJ), ωB97M-V, r²SCAN+rVV10, in a triple-zeta basis, in PySCF, 4 runs (21 to 23 atoms): 199 to 295 s each on 16 vCPUs (AMD EPYC, Intel Xeon).", "single points of a molecule or a capped cluster in HSE06-D3(BJ), ωB97M-V, r²SCAN+rVV10, in a triple-zeta basis, in PySCF (2 atoms): 11 s on 8 vCPUs (AMD EPYC)."]}